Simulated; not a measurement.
{"formula": "EuZnAsF", "space_group": "P4/nmm", "property": "band gap and magnetic moments under pressure", "method": {"name": "r²SCAN, from cells of slightly less and more volume with the shape and atoms relaxed, at 0 K", "program": "dft", "known_error": "In our tests of r²SCAN on nine mostly stiff crystals without moments, the gap's dE/d ln V was on average 1.0 eV from the measured one and its dE/dP 7 meV per GPa, though a soft crystal's error per GPa can be many times that, and those tests say nothing of a magnet's slopes."}, "notes": ["The remaining notes are on the crystal's structure and ground state.", "r²SCAN can make the volume of a compound of divalent Eu 5% too small.", "r²SCAN puts europium's filled 4f states too high, so the real gap may be much wider than r²SCAN's.", "r²SCAN can choose the wrong magnetic order, or give one to a crystal that really has none."], "caution": "Some of these results are doubtful; see the notes after them.", "structure": {"origin_choice": 2, "cell": {"a": 4.072, "c": 8.969}, "sites": [["Eu", "2c", 0.25, 0.25, 0.3402], ["Zn", "2a", 0.75, 0.25, 0], ["As", "2c", 0.25, 0.25, 0.8275], ["F", "2b", 0.75, 0.25, 0.5]], "relaxed_in": "r²SCAN", "starting_structure": "a calculated one from the Open Quantum Materials Database"}, "values": {"gap_slope_with_pressure_meV_per_GPa": -1.1, "gap_slope_with_log_volume_eV": 0.07, "least_direct_gap_slope_with_log_volume_eV": -0.07, "log_moment_slope_with_log_volume": 0.04, "hydrostatic_bulk_modulus_GPa": 60.8}, "ground_state": {"method": "r²SCAN", "program": "dft", "energy_above_hull_meV_per_atom": 0, "band_gap_eV": 0.25, "magnetic_order": "antiferromagnetic"}, "notes_on_the_results": {"notes": ["With 1% less and more volume (steps of 0.01 in ln V), and the shape and atoms relaxed, in the same magnetic order, the pressure changes by +0.62 and −0.59 GPa, which is a bulk modulus of 60.8 GPa. Each 1% of volume changes a by 0.26% and c by 0.49%.", "The r²SCAN gap changes by 0 meV when squeezed and by +1 meV when stretched, so dE/d ln V is 0.07 eV and dE/dP is −1.1 meV per GPa.", "The least direct gap changes by +1 meV when squeezed and by 0 meV when stretched, so its dE/d ln V is −0.07 eV and its dE/dP is 1.2 meV per GPa.", "The integral of the spin density's size, which is 1.76 μB per atom, changes by −0.04% when squeezed and by +0.04% when stretched, so d ln m/d ln V is 0.04.", "A slope of under 1 eV in the volume is within the method's error, so even its sign is unsure.", "The remaining notes are on the crystal's structure and ground state.", "Going by its formulas, the lowest mixture of competing phases holds more trivalent Eu than the crystal does. r²SCAN binds that ion too weakly, and so puts the crystal too low against that mixture."]}, "run_times": {"this_property": ["r²SCAN relaxation in a fixed cell, 6 runs (16 atoms, 150 k-points, spin-polarised): from 21 s (2 steps) to 34 s (3 steps) on 16 vCPUs (AMD EPYC), summing to 2.8 min.", "r²SCAN single point with band energies, 3 runs (16 atoms, 150 k-points, bands at 103 k-points, spin-polarised): 35 to 39 s each on 16 vCPUs (AMD EPYC), summing to 1.9 min.", "Together these used 74 vCPU-minutes."]}}